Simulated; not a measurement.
{"subject": "Diffusion of one Co adatom on two layers of pseudomorphic Ru on Ta(110)", "series": ["Adatoms on two layers of pseudomorphic Ru on Ta(110), in which the adatom changes", "Co adatoms on Ta(110), with a pseudomorphic cap beneath them, in which the cap changes"], "substrate": "The cell has Ru₃₂Ta₄₈ and one adatom, in 11.37 × 11.37 Å at 109°, and is 24.7 Å high. It was cut from the bcc crystal (a = 3.281 Å in PBEsol), with close-packed rows along x, and its lowest 32 atoms are held. The added element's arrangement is a chosen model, begun on the sites that continue the metal's own stacking, and wasn't compared with others, such as mixed, clustered or misfitted ones. The clean slab was relaxed in each semilocal method, also from one random shake, after which it distorted by up to 1.01 Å in PBEsol (which lowers the cell by 10.06 eV) and by up to 0.98 Å in RPBE (which lowers the cell by 10.18 eV). Each method keeps its own lowest structure, and the others' began from r²SCAN+rVV10's. The lowest site's slab was also relaxed without its adatom. That found nothing lower in RPBE. It ended under that clean slab, by 1.93 eV in PBEsol (with atoms moved by up to 1.1 Å) and 6.97 eV in r²SCAN+rVV10 (with atoms moved by up to 0.9 Å). So there adsorption energies count from that reconstructed layer, which this cell's size may select, and whose arrangement the site may or may not share. The clean surface's other values, the changes from it and the names of places are of the first structure. No other reconstruction was tried, whatever the real face does.", "method": {"PBEsol": "Plane-wave PAW in the DFT code, with a cutoff of 420 eV (the middle of a smooth one), 3 × 3 k-points centred on Γ, Gaussian smearing of 0.15 eV extrapolated to zero, and a dipole correction. Spin is collinear, with a free moment. Each site and saddle is converged to 0.03 eV/Å on DFT's own forces, and each saddle's DFT curvature along its path is negative or nearly zero, unless a doubt says otherwise. Forces had an SCF tolerance of 1e-6 eV an atom, which is looser than the default. Each energy had the default, and the program's search for lower electronic states. In a magnetic slab that search keeps the order of the slab's moments.", "r²SCAN+rVV10": "Converged in the same way at its own lattice constant (+0.4%), with a cutoff of 510 eV. PBEsol's points didn't give its barriers, so it had a search of its own, from those paths.", "RPBE": "Converged in the same way at its own lattice constant (+1.8%), with a cutoff of 420 eV. PBEsol's points didn't give its barriers, so it had a search of its own, from those paths.", "search": "The learned potential PET-OMat-S v1.0.0, corrected to this case's 122 PBEsol points, proposed the structures. From 22 unlike places it found 36 sites and traced 63 paths between sites. Exchange with the surface's atoms isn't covered. Every energy here is DFT's, but which sites a saddle joins, and the stability of each point in other directions, rest on that corrected potential.", "left_out": "The energies have no zero-point or thermal part, and no spin–orbit coupling. The cell is neutral, and the surface has no defects but those named."}, "known_errors": ["No measurement on a strained, capped, alloyed or partly covered metal was compared. Against 87 measured barriers on flat faces, mostly of metals, r²SCAN+rVV10's median error is 26% (0.08 eV), more often too high than too low, which misses our mark of 20%. Between cases that share an adatom or a substrate and differ by over 0.1 eV, it has the right order in 169 of 186 pairs, with a mean error of 47% of the mean difference. The measurements have errors too, and those of different laboratories sometimes differ severalfold. On the 67 that all three have, the median errors are 25% in r²SCAN+rVV10, 26% in PBEsol and 19% in RPBE.", "Against 26 measured adsorption energies of metal atoms, nearly all on metals, r²SCAN+rVV10's median error is 26% (0.53 eV; always guessing the measured median gives 15%), and it binds too strongly in 21. That misses our mark of 10%.", "A harder search from other starts, begun on another potential, was made for 24 random cases of this sort. It changed none of 31 barriers by over 0.03 eV, and 2 more had a value in only one of the searches. Rearranged structures are only met by chance, and it met one over 0.1 eV below the usual search's lowest in 1 of those cases. In one its lowest site was 1.6 eV (20%) higher.", "In 15 random cases on flat metals, two more layers with a finer k-mesh and more vacuum changed barriers by a mean of 0.01 eV (2% of their mean size) and at most 0.03 eV, and adsorption energies by a mean of 0.04 eV (1% or less of their mean size) and at most 0.14 eV. In 1 case the larger cell gave no barrier. In one more the two cells' lowest sites were unlike structures, 2.8 eV apart.", "In 11 random cases on flat metals, a wider cell changed barriers by a mean of 0.01 eV (3% of their mean size) and at most 0.07 eV, and adsorption energies by a mean of 0.04 eV (1% of their mean size) and at most 0.11 eV. In one more the two cells' lowest sites were unlike structures, 1.1 eV apart."], "meanings": "An adsorption energy is from the clean slab and the free atom, and is negative where the atom binds. A barrier for hopping is the highest saddle on the lowest route that was found from the adatom's lowest site to a copy of it, less that site's energy. A structure counts as rearranged, and not as a site, if an atom of the slab has left its place, or if the adatom lies over 2 Å below where it would touch the slab from above (by covalent radii). In an exchange the adatom takes a surface atom's place, and that atom becomes the adatom. Its barrier also counts from the lowest site.", "doubts": ["Some of these results are doubtful; see the notes after them."], "energies_eV": {"barrier for hopping, in the easiest direction": {"PBEsol": 0.413, "RPBE": 0.307}, "barrier for hopping, in any other direction": {"PBEsol": 1.026, "RPBE": 0.971}, "barrier for exchange with a surface atom": {"RPBE": 1.014}, "adsorption energy": {"PBEsol": -5.504, "r²SCAN+rVV10": -4.675, "RPBE": -4.04}}, "not_found": ["r²SCAN+rVV10 has no barrier for hopping in the easiest direction, as its search ended with no route whose site and highest saddle it had both matched to converged ones."], "agreement_between_methods": ["The barrier for hopping spans 0.106 eV among these 2 methods, or 29% of their mean size.", "The adsorption energy spans 1.464 eV among these 3 methods, or 31% of their mean size.", "They agree on the sign of each energy that more than one of them gives."], "rates_per_second": {"about": "At 25, 100, 250 and 400 °C, for crossing one copy of that saddle from the site that its barrier counts from, by transition-state theory with no tunnelling or recrossing. Every method takes PBEsol's prefactors, which treat the adatom alone, on a held slab, as a quantum harmonic oscillator. The prefactors haven't been checked against measurements, and an error of 0.1 eV in a barrier changes a rate 49-fold at 25 °C and 5.6-fold at 400 °C.", "hopping, in the easiest direction": {"prefactor": "4.6e12, 4.5e12, 4.5e12, 4.5e12 (from vibrations of 4.6, 5.1 and 6.1 THz at the site, and 5.2 and 6.1 THz across the saddle)", "PBEsol": "4.8e5, 1.2e7, 4.7e8, 3.6e9", "RPBE": "2.9e7, 3.2e8, 5.0e9, 2.3e10", "fastest_over_slowest": "62, 27, 10, 6.2"}, "hopping, in any other direction": {"prefactor": "4.0e12, 4.0e12, 4.0e12, 4.0e12 (from vibrations of 4.6, 5.1 and 6.1 THz at the site, and 5.6 and 6.4 THz across the saddle)", "PBEsol": "1.8e-5, 5.5e-2, 5.2e2, 8.3e4", "RPBE": "1.5e-4, 3.1e-1, 1.8e3, 2.1e5", "fastest_over_slowest": "8.5, 5.5, 3.4, 2.6"}, "exchange with a surface atom": {"prefactor": "4.6e12, 4.5e12, 4.5e12, 4.5e12 (assumed to be that for hopping in the easiest direction, so these rates may be tenfold off or more)", "RPBE": "3.3e-5, 9.1e-2, 7.7e2, 1.1e5"}}, "routes_in_PBEsol": {"barrier for hopping, in the easiest direction": "The route runs across [001]. On the corrected potential the route has 4 moves, of 1.8, 1.2, 1.8 and 1.2 Å, and advances by (-5.7, 0.0) Å.", "barrier for hopping, in any other direction": "The route runs across [001]. On the corrected potential the route has 7 moves, of 1.8, 2.6, 2.2, 1.6, 1.8, 1.5 and 2.4 Å, and advances by (-1.9, -10.7) Å."}, "sites_and_saddles_in_PBEsol": {"lowest site": {"nearest_neighbours_A": "2 Ru at 2.35, 1 Ru at 2.39, 1 Ru at 2.47, 1 Ru at 2.58", "height_over_the_clean_slab's_outermost_atom_A": 0.2, "most_displaced_atom_of_the_slab": "Ru, by 1.16 Å, with its neighbours 1 Co at 2.35, 1 Ru at 2.52, 1 Ru at 2.54, 1 Ru at 2.56, 1 Ru at 2.62, 1 Ru at 2.66, 1 Ru at 2.75, 1 Ru at 3.00 Å", "adatom's_Bader_charge_e": 0.07, "adatom's_Hirshfeld_moment_muB": 1.35, "cell's_moment_muB": 1.49, "atoms_around_the_adatom_A": "Co 0.00 0.00 0.00; Ru 0.16 2.03 -1.17; Ru 1.39 -1.88 -0.25; Ru -1.60 -1.76 -0.24; Ru -1.16 0.08 -2.18; Ru 1.59 0.04 -2.02; Ru -0.12 -2.31 -2.27; Ru -2.67 1.84 -1.19; Ru 3.05 1.84 -1.17; Ru -0.28 -3.94 -0.30"}, "saddle of the hop in the easiest direction": {"energy_over_the_lowest_site_eV": 0.413, "nearest_neighbours_A": "1 Ru at 2.30, 1 Ru at 2.32, 1 Ru at 2.53", "height_over_the_clean_slab's_outermost_atom_A": 0.43, "most_displaced_atom_of_the_slab": "Ru, by 1.17 Å, with its neighbours 1 Ru at 2.54, 1 Ru at 2.55, 1 Ru at 2.56, 1 Ru at 2.63, 1 Ru at 2.67, 1 Ru at 2.76, 1 Ru at 2.94 Å", "adatom's_Bader_charge_e": 0.1, "adatom's_Hirshfeld_moment_muB": 1.68, "cell's_moment_muB": 1.81, "adatom's_rough_share_of_the_motion_along_the_path": 0.92, "atoms_around_the_adatom_A": "Co 0.00 0.00 0.00; Ru 0.43 -2.20 -0.50; Ru -0.73 1.64 -1.47; Ru 0.76 -0.28 -2.40; Ru 2.13 1.50 -1.36; Ru -2.32 -2.03 -0.48; Ru -2.03 -0.25 -2.41; Ru -0.96 -2.62 -2.55; Ru 3.27 -2.10 -0.49; Ru -3.55 1.53 -1.44; Ru 1.91 -2.64 -2.53"}, "saddle of the hop in another direction": {"energy_over_the_lowest_site_eV": 1.026, "nearest_neighbours_A": "1 Ru at 2.23, 1 Ru at 2.24", "height_over_the_clean_slab's_outermost_atom_A": 1.42, "most_displaced_atom_of_the_slab": "Ru, by 1.16 Å, with its neighbours 1 Ru at 2.53, 1 Ru at 2.54, 1 Ru at 2.55, 1 Ru at 2.56, 1 Ru at 2.66, 1 Ru at 2.81, 1 Ru at 2.86 Å", "adatom's_Bader_charge_e": 0.11, "adatom's_Hirshfeld_moment_muB": 1.72, "cell's_moment_muB": 2.24, "adatom's_rough_share_of_the_motion_along_the_path": 0.96, "atoms_around_the_adatom_A": "Co 0.00 0.00 0.00; Ru -1.62 0.34 -1.49; Ru 1.69 0.44 -1.41; Ru 0.03 2.50 -1.52; Ru 0.04 -0.48 -3.40; Ru 1.42 -2.32 -2.38; Ru -1.44 -2.27 -2.41; Ru -2.72 2.65 -1.56"}, "other site 1": {"energy_over_the_lowest_site_eV": 0.0, "nearest_neighbours_A": "2 Ru at 2.35, 1 Ru at 2.39, 1 Ru at 2.47, 1 Ru at 2.57", "height_over_the_clean_slab's_outermost_atom_A": 0.2, "most_displaced_atom_of_the_slab": "Ru, by 1.24 Å, with its neighbours 1 Co at 2.35, 1 Ru at 2.52, 1 Ru at 2.54, 1 Ru at 2.56, 1 Ru at 2.62, 1 Ru at 2.66, 1 Ru at 2.76, 1 Ru at 2.99 Å", "adatom's_Bader_charge_e": 0.07, "adatom's_Hirshfeld_moment_muB": 1.35, "cell's_moment_muB": 1.49, "atoms_around_the_adatom_A": "Co 0.00 0.00 0.00; Ru -0.15 -2.03 -1.17; Ru -1.39 1.88 -0.25; Ru 1.60 1.76 -0.24; Ru 1.16 -0.08 -2.18; Ru -1.59 -0.04 -2.02; Ru 0.12 2.31 -2.27; Ru 2.67 -1.84 -1.19; Ru -3.05 -1.84 -1.17; Ru 0.28 3.95 -0.31"}, "other site 2": {"energy_over_the_lowest_site_eV": 0.804, "nearest_neighbours_A": "1 Ru at 2.22, 1 Ru at 2.31, 1 Ru at 2.36", "height_over_the_clean_slab's_outermost_atom_A": 1.4, "most_displaced_atom_of_the_slab": "Ru, by 1.15 Å, with its neighbours 1 Ru at 2.52, 1 Ru at 2.54, 1 Ru at 2.55, 1 Ru at 2.59, 1 Ru at 2.67, 1 Ru at 2.84, 1 Ru at 2.85 Å", "adatom's_Bader_charge_e": 0.06, "adatom's_Hirshfeld_moment_muB": 1.55, "cell's_moment_muB": 1.99, "atoms_around_the_adatom_A": "Co 0.00 0.00 0.00; Ru -1.53 -0.71 -1.45; Ru 1.81 -0.47 -1.36; Ru 0.32 1.82 -1.47; Ru -2.59 1.71 -1.52; Ru 0.19 -1.39 -3.36; Ru -1.17 0.91 -3.49; Ru 3.15 1.73 -1.53; Ru 1.64 0.94 -3.52; Ru -1.33 -3.17 -2.41"}}, "in_the_other_searches": {"r²SCAN+rVV10": {"lowest site": {"nearest_neighbours_A": "1 Ru at 2.40, 1 Ru at 2.42, 1 Ru at 2.49, 1 Ru at 2.64, 1 Ru at 2.77", "size_of_the_adatom's_moment_muB": 2.14}}, "RPBE": {"lowest site": {"nearest_neighbours_A": "1 Ru at 2.41, 1 Ru at 2.42, 1 Ru at 2.47, 1 Ru at 2.58, 1 Ru at 2.69", "size_of_the_adatom's_moment_muB": 1.76}, "saddle of the easiest hop": {"nearest_neighbours_A": "1 Ru at 2.36, 1 Ru at 2.39, 1 Ru at 2.61", "size_of_the_adatom's_moment_muB": 1.92}}}, "clean_surface": {"work_function_eV": {"PBEsol": 4.77, "r²SCAN+rVV10": 4.79, "RPBE": 4.48}, "top_layer's_d_band_centre_from_the_Fermi_level_eV": {"PBEsol": {"Ru": -1.29}}, "largest_Hirshfeld_moment_of_an_atom_muB": {"PBEsol": 0.0, "r²SCAN+rVV10": 2.07, "RPBE": 0.0}}, "free_atom": {"moment_muB": {"PBEsol": 3.0, "r²SCAN+rVV10": 3.0, "RPBE": 3.0}}, "notes_on_the_results": {"doubts": ["The search in r²SCAN+rVV10 stopped at its limit of paths or time, with rival routes untraced, so a barrier may be too high, and the direction that is called the easiest is only the easiest that was found.", "At the lowest site the atom lies at least partly within the top layer, so it is no ordinary adatom, and a hop's barrier includes its climb out.", "For the lowest site and clean slab, the program warned in r²SCAN+rVV10 that it couldn't confirm the electronic state as the lowest.", "The clean slab is magnetic in r²SCAN+rVV10 (up to 2.07 μB on an atom), but not in PBEsol and RPBE. That magnetism may be an error of the functional, which its values then carry.", "The clean slab takes another structure in PBEsol and RPBE than in r²SCAN+rVV10, so their values are for unlike surfaces."]}, "run_times": ["r²SCAN+rVV10 relaxation of a bulk metal in the DFT code (1 atoms): 12 s on 8 vCPUs (AMD EPYC).", "r²SCAN+rVV10 relaxation of a clean slab (80 atoms): 2,605 s on 16 vCPUs (AMD EPYC).", "PBEsol relaxation of a bulk metal in the DFT code (1 atoms): 8 s on 8 vCPUs (AMD EPYC).", "PBEsol relaxation of a clean slab, 2 runs (80 atoms): 150 to 1,646 s each on 16 vCPUs (AMD EPYC).", "search for sites and paths on the learned potential PET-OMat-S v1.0.0 (81 atoms): 1,666 s on 8 vCPUs (Intel Xeon).", "PBEsol single points that steer the search in the DFT code, 40 runs (81 atoms): 183 to 2,224 s each on 16 vCPUs (AMD EPYC, AMD EPYC 9755, Intel Xeon, Intel Xeon 6975P-C, Intel Xeon Platinum 8124M).", "search for sites and paths on the learned potential PET-OMat-S v1.0.0, corrected to the DFT points so far, 16 runs (81 atoms): 187 to 12,491 s each on 16 vCPUs (AMD EPYC, Intel Xeon).", "PBEsol points that settle a minimum, and its search for lower states, in the DFT code, 5 runs (81 atoms): 817 to 1,732 s each on 16 vCPUs (AMD EPYC, Intel Xeon).", "PBEsol points that settle a saddle, and its search for lower states, in the DFT code, 7 runs (81 atoms): 783 to 3,773 s each on 16 vCPUs (AMD EPYC, Intel Xeon).", "PBEsol single point of a clean slab, with the search for lower states, in the DFT code (80 atoms): 521 s on 16 vCPUs (AMD EPYC).", "PBEsol states of a free atom in the DFT code (1 atoms): 26 s on 8 vCPUs (AMD EPYC).", "PBEsol single points for the adatom's vibrations in the DFT code, 3 runs (81 atoms): 1,153 to 1,442 s each on 16 vCPUs (AMD EPYC, Intel Xeon).", "r²SCAN+rVV10 single point of a clean slab, with the search for lower states, in the DFT code (80 atoms): 6,281 s on 16 vCPUs (Intel Xeon).", "r²SCAN+rVV10 states of a free atom in the DFT code (1 atoms): 152 s on 8 vCPUs (AMD EPYC).", "r²SCAN+rVV10 points that settle a minimum, and its search for lower states, in the DFT code, 4 runs (81 atoms): 5,604 to 13,558 s each on 32 vCPUs (AMD EPYC, AMD EPYC 9755, Intel Xeon 6975P-C).", "r²SCAN+rVV10 points that settle a saddle, and its search for lower states, in the DFT code, 12 runs (81 atoms): 1,997 to 22,387 s each on 32 vCPUs (AMD EPYC, AMD EPYC 9755, Intel Xeon).", "r²SCAN+rVV10 single points that steer the search in the DFT code, 25 runs (81 atoms): 3,247 to 6,398 s each on 32 vCPUs (AMD EPYC 9755, Intel Xeon 6975P-C, Intel Xeon Platinum 8488C).", "r²SCAN+rVV10 points that settle a minimum, and its search for lower states, in the DFT code, 3 runs (81 atoms): 248 to 376 s each on one H100.", "r²SCAN+rVV10 points that settle a saddle, and its search for lower states, in the DFT code, 4 runs (81 atoms): 385 to 492 s each on one H100.", "RPBE relaxation of a bulk metal in the DFT code (1 atoms): 9 s on 8 vCPUs (AMD EPYC).", "RPBE relaxation of a clean slab, 2 runs (80 atoms): 104 to 5,172 s each on 16 vCPUs (AMD EPYC).", "RPBE single point of a clean slab, with the search for lower states, in the DFT code (80 atoms): 2,000 s on 16 vCPUs (Intel Xeon).", "RPBE states of a free atom in the DFT code (1 atoms): 30 s on 8 vCPUs (AMD EPYC).", "RPBE points that settle a minimum, and its search for lower states, in the DFT code, 2 runs (81 atoms): 3,368 to 4,051 s each on 32 vCPUs (Intel Xeon, Intel Xeon 6975P-C).", "RPBE points that settle a saddle, and its search for lower states, in the DFT code, 6 runs (81 atoms): 1,628 to 4,393 s each on 16 vCPUs (AMD EPYC, AMD EPYC 9755, Intel Xeon).", "RPBE single points that steer the search in the DFT code, 21 runs (81 atoms): 320 to 1,947 s each on 16 vCPUs (AMD EPYC 9755, Intel Xeon 6975P-C, Intel Xeon Platinum 8124M, Intel Xeon Platinum 8259CL, Intel Xeon Platinum 8488C).", "RPBE points that settle a minimum, and its search for lower states, in the DFT code, 4 runs (81 atoms): 1,022 to 2,100 s each on 16 vCPUs (AMD EPYC 9755, Intel Xeon 6975P-C).", "RPBE points that settle a saddle, and its search for lower states, in the DFT code, 7 runs (81 atoms): 808 to 2,413 s each on 32 vCPUs (AMD EPYC 9755, Intel Xeon 6975P-C).", "PBEsol points that settle a minimum, and its search for lower states, in the DFT code, 2 runs (81 atoms): 135 to 168 s each on one H100.", "RPBE points that settle a minimum, and its search for lower states, in the DFT code (81 atoms): 182 s on one H100.", "PBEsol relaxation of a clean slab (80 atoms): 20 s on one H100.", "PBEsol single point of a clean slab, with the search for lower states, in the DFT code (80 atoms): 42 s on one H100.", "r²SCAN+rVV10 relaxation of a clean slab (80 atoms): 81 s on one H100.", "r²SCAN+rVV10 single point of a clean slab, with the search for lower states, in the DFT code (80 atoms): 127 s on one H100.", "RPBE relaxation of a clean slab (80 atoms): 23 s on one H100.", "RPBE single point of a clean slab, with the search for lower states, in the DFT code (80 atoms): 33 s on one H100."]}